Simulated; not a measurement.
{"formula": "GaCrRuO6", "space_group": "P4_2nm", "property": "orbital make-up of the electronic states", "method": {"name": "r²SCAN+U (U = 1 eV on Cr), with Löwdin's projections of the states", "program": "our DFT code", "known_error": "In our tests on eleven compounds of Cr to Ni, VASP's U, which acts on other orbitals than our DFT code's, gave the d states 1 to 9 points more of the valence edge, in one made the lowest empty state another band's, and moved the d states' centre up by up to 0.4 eV and the anion's p down by up to 0.6 in the five where those were compared, while another choice of orbitals often changes a share by 10 to 60% of itself."}, "notes": ["Our DFT code projects the states on free atoms' orbitals, made orthogonal by Löwdin's method, and our own script averages over energy, so counts and shares are approximate.", "A shell's centre is the mean energy of the middle 80% of its filled states, over all its element's atoms, and its marks are the means around their 10% and 90% points. Its count includes its share of the bonds, so a formally empty shell has one too.", "What a shell has below the lowest energy that is counted, as in the 2s bands of N, O and F, is left out, so its count can be short.", "Energies are from the valence-band top, and states are counted down to −12 eV, or −17 for Ga 4s. A shell may have gaps between its marks, so its centre is a mean and needn't be a level. Weight in a distant band can pull a mark far out, and the centre too.", "The U lowers the filled states of the shell that it acts on and raises the empty ones, so these figures depend on its size.", "The shares of the highest filled and the lowest empty state are means over any states that are degenerate with them. Those within 0.3 eV can differ, since a flatter band nearby can outweigh that state.", "The rest of the states lies in shells that aren't named, such as most elements' outer s, or in no orbital, as between the atoms. Most metals' empty p shells aren't projected on, so their neighbours' counts and shares take in part of that weight.", "The remaining notes are on the crystal's structure and ground state.", "r²SCAN+U can choose the wrong magnetic order, or give one to a crystal that really has none."], "caution": "The crystal's structure or ground state is in some doubt; see the notes after the results.", "structure": {"cell": {"a": 4.501, "c": 8.895}, "sites": [["Ga", "2a", 0, 0, 0], ["Cr", "2a", 0, 0, 0.3296], ["Ru", "2a", 0, 0, 0.6643], ["O", "4c", 0.1936, 0.1936, 0.4983], ["O", "4c", 0.2014, 0.2014, 0.8298], ["O", "4c", 0.1962, 0.1962, 0.1686]], "relaxed_in": "r²SCAN+U (U = 1 eV on Cr)", "starting_structure": "a calculated one from the Alexandria database"}, "values": {"filled_shells": {"Ga 4s": {"electrons_per_atom": 0.5, "centre_eV": -6.56, "lower_mark_eV": -7.9, "upper_mark_eV": -2.5}, "Ga 4p": {"electrons_per_atom": 0.7, "centre_eV": -4.84, "lower_mark_eV": -6.9, "upper_mark_eV": -1.9}, "Cr 3d": {"electrons_per_atom": 3.9, "centre_eV": -3.12, "lower_mark_eV": -6.1, "upper_mark_eV": -0.6}, "Ru 4d": {"electrons_per_atom": 5.5, "centre_eV": -4.41, "lower_mark_eV": -7.0, "upper_mark_eV": -0.7}, "O 2p": {"electrons_per_atom": 4.8, "centre_eV": -3.48, "lower_mark_eV": -6.5, "upper_mark_eV": -1.1}}, "shares_within_0.3_eV_of_the_valence_band_top_percent": {"O 2p": 59, "Ru 4d": 25, "Cr 3d": 13, "Ga 4p": 1, "the rest": 2}, "shares_within_0.3_eV_of_the_conduction_band_bottom_percent": {"Cr 3d": 37, "O 2p": 37, "Ru 4d": 21, "Ga 4p": 1, "the rest": 3}, "shares_of_the_highest_filled_state_percent": {"O 2p": 65, "Ru 4d": 31, "Cr 3d": 2, "the rest": 1}, "shares_of_the_lowest_empty_state_percent": {"Cr 3d": 44, "O 2p": 43, "Ru 4d": 11, "the rest": 2}}, "ground_state": {"method": "r²SCAN+U", "program": "our DFT code", "energy_above_hull_meV_per_atom": 26, "magnetic_order": "antiferromagnetic"}, "notes_on_the_results": {"notes": ["The remaining notes are on the crystal's structure and ground state.", "The electrons with a U may settle in several states, and this is the lowest that a search found in this cell.", "The crystal has moments on Ru, which has no U, and in our tests on such compounds the gap in r²SCAN+U was typically a third of HSE06's.", "The ground state leaves out spin–orbit coupling, which is strong on Ru, and can change or remove the moments, and with them the order and any gap."]}, "run_times": {"this_property": ["Our DFT code, r²SCAN+U single point with density of states (36 atoms, 5×5×5 k-mesh, 10×10×10 k-mesh for the density of states, spin-polarised): 2.1 min on 16 vCPUs (AMD EPYC)."]}}